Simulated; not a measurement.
{"formula": "Ca5GeSe6", "space_group": "C2/m", "property": "lattice thermal conductivity", "of": {"temperature_K": 600}, "method": {"name": "the phonons' Boltzmann equation with three-phonon, four-phonon and isotope scattering, and wave-like tunnelling between branches, on forces from r²SCAN+rVV10", "program": "The DFT code, phono3py 4.13 and FourPhonon 1.3, with our own scripts for the force constants", "known_error": "In our tests near 300 K, some in PBEsol, crystals that were too anharmonic for this method or had imaginary modes came out at 0.3 to 4 times the measured value."}, "notes": ["The crystal is taken as perfectly ordered, and any mixing of its elements on one kind of site, as in a solid solution, would usually lower the conductivity, and greatly if their masses differ widely.", "An element's sites are numbered in the order in which the structure lists them.", "Wavevectors q are in the reciprocal axes of the conventional cell. After ≡ comes the shortest equivalent one.", "The remaining notes are on the crystal's structure and ground state.", "The gap in r²SCAN+rVV10 is typically 20 to 30% too narrow, by our tests."], "caution": "Some of these results are doubtful; see the notes after them.", "structure": {"cell": {"a": 7.191, "b": 12.453, "c": 7.19, "beta": 109.47}, "sites": [["Ca", "2a", 0, 0, 0], ["Ca", "4g", 0, 0.3338, 0], ["Ca", "4h", 0, 0.1667, 0.5], ["Ge", "2d", 0, 0.5, 0.5], ["Se", "4i", 0.2543, 0, 0.7459], ["Se", "8j", 0.2461, 0.3361, 0.7469]], "relaxed_in": "r²SCAN+rVV10", "starting_structure": "a calculated one from the Alexandria database"}, "values": {"conductivity_W_per_m_K": null}, "ground_state": {"method": "r²SCAN+rVV10", "program": "dft", "energy_above_hull_meV_per_atom": 40, "magnetic_order": "none"}, "notes_on_the_results": {"notes": ["The conductivity isn't settled, since at 600 K the calculated widths of its phonons are on average 17.5% of their frequencies, counting none as over 100%, and we trust this perturbation theory only up to 8%. Without four-phonon scattering, whose calculated rates are unsure once they are so high, the mean width would be 9.2%. The fitted force constants give no imaginary phonon.", "The solution itself came to 1.23 W/(m K), as a mean over directions. That and the figures below may be far off, and count as no values. In our tests, crystals that were too anharmonic mostly came out at 0.4 to 0.9 times their measured conductivities, but CuI at 4 times. The force constants were fitted to the forces in 118 randomly displaced supercells, with Born charges found by perturbation theory with r²SCAN.", "By direction, the solution came to 1.24 W/(m K) along a, 1.23 along b and 1.28 along c, and its principal values are 1.18, 1.23 and 1.30. The lowest lies 26° from the normal to b and c.", "The heat capacity is 1.62 MJ/(m³ K). In displacements as large as classical thermal motion's, the cubic forces are 28% of the harmonic ones. The strongest bonds set that figure, which says little of a loosely held atom. Over all the modes, most of which carry little heat, the phonons' widths are on average 17.5% of their frequencies, and would be 9.2% without four-phonon scattering. Four-phonon collisions make 31% of the scattering of those that carry the heat.", "Half of the heat is carried by phonons below 54 cm⁻¹, and nine tenths below 172, in a spectrum that reaches 265. Half is carried by free paths of over 4.3 nm, in modes that hold 1.2% of the heat capacity. Half is carried by phonons that are faster than 2.4 km/s, and half by those that live longer than 2.1 ps. These medians follow whichever modes still carry the heat, so more scattering can raise them.", "By frequency, in steps of 25 cm⁻¹ from zero, the shares of the heat are 18, 31, 3, 19, 13, 5, 2, 2 and 3%, with 4% above 225. By branch, counted from the lowest at each wavevector, the first 6 carry 33, 11, 7, 1, 1 and 3%, and the other 30 together 44%.", "These are the 8 modes with the largest shares of the heat on this mesh of 810 wavevectors, each with its number of equivalent wavevectors, its frequency, speed and lifetime, and their joint share: branch 1 at q = (0, 1/5, 0), ×2, 14 cm⁻¹, 2.5 km/s, 72 ps, 3.6%; branch 1 at q = (1/9, 1/5, 0), ×4, 20 cm⁻¹, 2.6 km/s, 28 ps, 2.4%; branch 1 at q = (1/9, 0, −1/9), ×2, 16 cm⁻¹, 2.5 km/s, 50 ps, 2.4%; branch 1 at q = (0, 1/5, 1/9), ×4, 20 cm⁻¹, 2.6 km/s, 26 ps, 2.2%; branch 3 at q = (0, 0, 1/9), ×2, 26 cm⁻¹, 4.7 km/s, 11 ps, 1.8%; branch 2 at q = (1/9, 0, −1/9), ×2, 17 cm⁻¹, 2.6 km/s, 34 ps, 1.7%; branch 1 at q = (2/9, 1/5, −1/9), ×4, 30 cm⁻¹, 2.5 km/s, 24 ps, 1.6%; branch 3 at q = (1/9, 0, 0), ×2, 26 cm⁻¹, 4.7 km/s, 9.2 ps, 1.5%. The modes nearest Γ also stand for the longer waves that the mesh misses, so their shares, and those of the lowest frequencies, depend on the mesh. The four-phonon rates are sampled at random, so the lifetime and share of a mode that is scattered mostly that way can be far off.", "It would be 59% higher without four-phonon scattering, the same with one isotope of each element, and the same by relaxation times, which treat every collision as resisting the flow. Tunnelling between modes gives 34% of it, or 0.42 W/(m K), which is left out of the shares of the heat above. Our own correction for the longest sound waves, which phono3py's mesh samples poorly, gives 7% of the conductivity. In grains of 100 nm, whose walls scatter every phonon, it is 1.10 W/(m K), or 89% as much. That includes 0.42 W/(m K) of tunnelling, which was calculated again with the walls' scattering added to the modes' widths. Of the heat in those grains, tunnelling aside, half is carried below 87 cm⁻¹ and nine tenths below 187, and the lowest three branches carry 42%. With tunnelling, the conductivity within such a grain is 1.11 W/(m K) along a, 1.06 along b and 1.14 along c. Tunnelling isn't calculated again for the mean values without four-phonon scattering and with one isotope of each element, but is held at 0.42 W/(m K).", "By the fitted force constants, the lowest optical mode at Γ is 54 cm⁻¹, with 62% of its kinetic energy on Ge and 32% on Se (31% on Se2); and the lowest mode of the waves that double the cell, at the zone-boundary point q = (1, 0, 0) ≡ (0, 1, 0), is 49 cm⁻¹, with 69% of its kinetic energy on Ge and 21% on Se (15% on Se2). A mode can be low because its atoms are heavy, so these shares needn't show which atom is held most loosely.", "At 600 K its phonons are strongly damped. Heat then also shifts their frequencies, which is left out, and can change the value by a third or more. This cell is nearly made up of copies of a smaller one, whose branches it folds together, so tunnelling's share isn't settled. In our test, on structures that a learned potential relaxed and with its forces, practically pure MgO, Si and AlN in cells of 16 to 64 atoms got 11 to 25% less conductivity than in their own cells, and up to 22% of it counted as tunnelling, against under 1%.", "A separate calculation of its harmonic spectrum, by frozen waves, found no imaginary mode at its own wavevectors."]}, "run_times": {"this_property": ["Drawing of randomly displaced supercells: 2 s on 4 vCPUs (AMD EPYC).", "r²SCAN+rVV10 single point, 122 runs: from 9 s (36 atoms, 2×2×2 k-mesh) to 39 s (60 atoms, 12 k-points) on 16 vCPUs, summing to 34 min.", "r²SCAN DFPT permittivity and Born charges with their ground state (12 atoms, 60 k-points, further k-points of its own for the field's response): 19 s on 16 vCPUs (AMD EPYC).", "phono3py and FourPhonon, phonon Boltzmann transport with three-phonon scattering and randomly sampled four-phonon processes, after a fit of force constants to given forces (12 atoms, 810 three-phonon q-points): 6.4 min on 16 vCPUs (AMD EPYC).", "Together these used 11 vCPU-hours."]}}